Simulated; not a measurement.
{"material": "Ag(001) on OsO₂(110) (rutile structure)", "family": "metal films on metallic oxides", "design": {"metal": "Ag(001)", "substrate": "OsO2(110)"}, "interface": "Ag(001) on OsO₂(110) (rutile structure)", "metal_structure": "fcc", "model": "A clean film on a clean face, at 0 K. It is strained to a common cell with at least six of its atoms to a layer, and never to a smaller one or a multiple of that, even where the two lattices match, so it usually meets the face at many different sites. The work of adhesion is the work to part them, or twice the metal's surface energy if that is less. The contact angle follows from it by the Young–Dupré equation.", "method": "r²SCAN+rVV10 with PAW at 450 eV, in the DFT code. The learned potential PET-MAD searched for the face's reconstruction and the film's placing, and DFT relaxed the lowest that it found, with the ceramic's lower half held and the film's outer layers rigid. There is no dipole correction. Each material's crystal and surface energy, and an insulator's band edges, were calculated once beforehand, and aren't among this design's timed runs.", "check_against_measurements": {"summary": "No measurement of wetting was found for these crystals, so the values are unchecked. On insulating oxides and halides, the same method's changes were 0.73 J/m² off, against 0.84 for predicting none.", "properties": {}}, "caution": "Some of these results are doubtful; see the notes after them.", "work_of_adhesion_J_per_m2": 1.45, "work_to_part_J_per_m2": 1.45, "work_to_part_before_sides_relax_J_per_m2": 1.69, "work_to_part_by_PET_MAD_J_per_m2": 0.85, "given_back_as_sides_relax_J_per_m2": {"film": 0.06, "ceramic": 0.17}, "contact_angle_degrees": 83, "metal_surface_energy_J_per_m2": 1.29, "ceramic_surface_energy_mean_of_both_faces_J_per_m2": 2.04, "first_layer_above_highest_ceramic_atom_angstrom": 1.68, "first_layer_to_nearest_ceramic_atom": {"Ag–O": {"least_angstrom": 2.16, "mean_angstrom": 2.56, "film_atoms": 12, "film_atoms_near_the_least": 7, "near_means_within_angstrom": 0.35}, "Ag–Os": {"least_angstrom": 2.79, "mean_angstrom": 3.14, "film_atoms": 12, "film_atoms_near_the_least": 6, "near_means_within_angstrom": 0.35}}, "in_the_top_angstrom_of_a_cell_of_the_bare_face": "1 O", "area_angstrom2": 100.5, "film_principal_strains": [0.0465, -0.0367], "angle_as_laid_between_film_shortest_in_plane_bond_and_face_shortest_repeat_degrees": 44.6, "k_mesh": [3, 2, 1], "crystals": ["OsO₂ is indexed in P42/mnm, with a = 4.453 Å, c = 3.190 Å, as DFT relaxed it. It started from the Crystallography Open Database's entry 9007542, which PET-MAD relaxed first."], "structure_relaxed_by_PET_MAD": {"cell_angstrom": [[-6.298, -6.381, 0.0], [6.298, -9.571, 0.0], [0.0, 0.0, 27.603]], "elements": ["O", "O", "O", "O", "O", "Os", "Os", "Os", "Os", "Os", "Os", "Os", "Os", "Os", "Os", "O", "O", "O", "O", "O", "O", "O", "O", "O", "O", "O", "O", "O", "O", "O", "O", "O", "O", "O", "O", "Os", "Os", "Os", "Os", "Os", "Os", "Os", "Os", "Os", "Os", "O", "O", "O", "O", "O", "O", "O", "O", "O", "O", "O", "O", "O", "O", "O", "O", "O", "O", "O", "O", "Os", "Os", "Os", "Os", "Os", "Os", "Os", "Os", "Os", "Os", "O", "O", "O", "O", "O", "O", "O", "O", "O", "O", "O", "O", "O", "O", "O", "Ag", "Ag", "Ag", "Ag", "Ag", "Ag", "Ag", "Ag", "Ag", "Ag", "Ag", "Ag", "Ag", "Ag", "Ag", "Ag", "Ag", "Ag", "Ag", "Ag", "Ag", "Ag", "Ag", "Ag", "Ag", "Ag", "Ag", "Ag", "Ag", "Ag", "Ag", "Ag", "Ag", "Ag", "Ag", "Ag", "Ag", "Ag", "Ag", "Ag", "Ag", "Ag", "Ag", "Ag", "Ag", "Ag", "Ag", "Ag"], "positions_angstrom": [[3.146, -6.38, 5.5], [-3.152, -9.57, 5.5], [-3.152, -6.38, 5.5], [3.146, -12.76, 5.5], [3.146, -9.57, 5.5], [-0.003, -12.76, 6.724], [-0.003, -9.57, 6.724], [-0.003, -6.379, 6.724], [-0.003, -3.189, 6.724], [6.294, -9.57, 6.724], [3.145, -4.784, 6.574], [-3.152, -7.974, 6.574], [-3.152, -4.784, 6.574], [3.145, -11.165, 6.574], [3.145, -7.974, 6.574], [1.191, -4.784, 6.613], [-5.106, -7.975, 6.613], [1.191, -14.355, 6.613], [1.191, -11.165, 6.613], [1.191, -7.975, 6.613], [-1.198, -11.165, 6.614], [-1.198, -7.975, 6.614], [-1.198, -4.784, 6.614], [-1.198, -1.594, 6.614], [5.1, -7.975, 6.614], [3.147, -6.38, 7.866], [-3.151, -9.57, 7.866], [-3.151, -6.38, 7.866], [3.147, -12.76, 7.866], [3.147, -9.57, 7.866], [-0.0, -12.761, 8.607], [-0.0, -9.571, 8.607], [-0.0, -6.38, 8.607], [-0.0, -3.19, 8.607], [6.297, -9.571, 8.607], [3.149, -6.381, 9.802], [-3.149, -9.571, 9.802], [-3.149, -6.381, 9.802], [-3.149, -3.19, 9.802], [3.149, -9.571, 9.802], [-0.0, -11.166, 9.802], [-0.0, -7.976, 9.802], [-0.0, -4.786, 9.802], [-0.0, -1.595, 9.802], [0.0, -14.357, 9.802], [-1.941, -11.166, 9.802], [-1.941, -7.976, 9.802], [-1.941, -4.786, 9.802], [4.356, -11.166, 9.802], [4.356, -7.976, 9.802], [1.941, -4.786, 9.802], [-4.356, -7.976, 9.802], [-4.356, -4.786, 9.802], [1.941, -11.166, 9.802], [1.941, -7.976, 9.802], [-0.002, -12.759, 11.038], [-0.001, -9.567, 11.035], [0.002, -6.38, 11.028], [0.0, -3.193, 11.031], [6.297, -9.573, 11.036], [3.165, -6.383, 11.738], [-3.138, -9.572, 11.739], [-3.146, -6.38, 11.737], [3.153, -12.759, 11.739], [3.161, -9.575, 11.741], [0.003, -12.766, 13.012], [0.005, -9.582, 12.978], [0.007, -6.386, 12.947], [0.008, -3.186, 12.962], [6.303, -9.57, 13.005], [3.147, -4.789, 12.953], [-3.142, -7.975, 12.951], [-3.14, -4.784, 12.953], [3.156, -11.168, 12.959], [3.147, -7.979, 12.955], [1.208, -4.786, 12.955], [-5.088, -7.973, 12.983], [1.204, -14.356, 13.014], [1.204, -11.171, 12.997], [1.207, -7.98, 12.957], [-1.201, -11.168, 13.008], [-1.201, -7.978, 12.974], [-1.197, -4.788, 12.969], [-1.194, -1.597, 12.993], [5.101, -7.979, 13.021], [3.102, -6.384, 14.13], [-3.172, -9.571, 14.147], [-3.134, -6.379, 14.121], [3.167, -12.768, 14.132], [3.128, -9.57, 14.153], [-0.133, -12.495, 15.799], [-2.172, -14.588, 15.984], [-0.104, -16.41, 15.788], [1.826, -18.398, 15.936], [4.182, -20.118, 15.988], [-4.435, -16.733, 15.947], [-2.135, -18.539, 16.03], [-0.146, -20.444, 15.803], [1.85, -22.344, 15.972], [1.896, -14.357, 15.947], [-2.135, -22.533, 16.059], [-0.136, -24.43, 15.788], [-0.124, -10.467, 17.968], [-2.221, -12.586, 17.967], [-0.129, -14.46, 17.969], [1.95, -16.347, 17.963], [4.061, -18.174, 17.998], [-4.329, -14.732, 17.985], [-2.227, -16.582, 17.997], [-0.124, -18.444, 17.971], [1.969, -20.327, 17.98], [-4.34, -18.714, 17.965], [-2.238, -20.562, 18.013], [-0.123, -22.435, 17.976], [-0.13, -12.467, 20.066], [-2.23, -14.594, 20.066], [-0.13, -16.455, 20.066], [1.969, -18.316, 20.066], [4.068, -20.177, 20.066], [-4.329, -16.721, 20.066], [-2.23, -18.582, 20.066], [-0.13, -20.443, 20.066], [1.969, -22.304, 20.066], [1.969, -14.328, 20.066], [-2.23, -22.57, 20.066], [-0.13, -24.431, 20.066], [-0.13, -10.473, 22.103], [-2.23, -12.6, 22.103], [-0.13, -14.461, 22.103], [1.969, -16.322, 22.103], [4.068, -18.183, 22.103], [-4.329, -14.727, 22.103], [-2.23, -16.588, 22.103], [-0.13, -18.449, 22.103], [1.969, -20.31, 22.103], [-4.329, -18.715, 22.103], [-2.23, -20.576, 22.103], [-0.13, -22.437, 22.103]]}, "structure_relaxed_by_DFT": {"cell_angstrom": [[-6.298, -6.381, 0.0], [6.298, -9.571, 0.0], [0.0, 0.0, 27.603]], "elements": ["O", "O", "O", "O", "O", "Os", "Os", "Os", "Os", "Os", "Os", "Os", "Os", "Os", "Os", "O", "O", "O", "O", "O", "O", "O", "O", "O", "O", "O", "O", "O", "O", "O", "O", "O", "O", "O", "O", "Os", "Os", "Os", "Os", "Os", "Os", "Os", "Os", "Os", "Os", "O", "O", "O", "O", "O", "O", "O", "O", "O", "O", "O", "O", "O", "O", "O", "O", "O", "O", "O", "O", "Os", "Os", "Os", "Os", "Os", "Os", "Os", "Os", "Os", "Os", "O", "O", "O", "O", "O", "O", "O", "O", "O", "O", "O", "O", "O", "O", "O", "Ag", "Ag", "Ag", "Ag", "Ag", "Ag", "Ag", "Ag", "Ag", "Ag", "Ag", "Ag", "Ag", "Ag", "Ag", "Ag", "Ag", "Ag", "Ag", "Ag", "Ag", "Ag", "Ag", "Ag", "Ag", "Ag", "Ag", "Ag", "Ag", "Ag", "Ag", "Ag", "Ag", "Ag", "Ag", "Ag", "Ag", "Ag", "Ag", "Ag", "Ag", "Ag", "Ag", "Ag", "Ag", "Ag", "Ag", "Ag"], "positions_angstrom": [[3.146, -6.38, 5.5], [-3.152, -9.57, 5.5], [-3.152, -6.38, 5.5], [3.146, -12.76, 5.5], [3.146, -9.57, 5.5], [-0.003, -12.76, 6.724], [-0.003, -9.57, 6.724], [-0.003, -6.379, 6.724], [-0.003, -3.189, 6.724], [6.294, -9.57, 6.724], [3.145, -4.784, 6.574], [-3.152, -7.974, 6.574], [-3.152, -4.784, 6.574], [3.145, -11.165, 6.574], [3.145, -7.974, 6.574], [1.191, -4.784, 6.613], [-5.106, -7.975, 6.613], [1.191, -14.355, 6.613], [1.191, -11.165, 6.613], [1.191, -7.975, 6.613], [-1.198, -11.165, 6.614], [-1.198, -7.975, 6.614], [-1.198, -4.784, 6.614], [-1.198, -1.594, 6.614], [5.1, -7.975, 6.614], [3.147, -6.38, 7.866], [-3.151, -9.57, 7.866], [-3.151, -6.38, 7.866], [3.147, -12.76, 7.866], [3.147, -9.57, 7.866], [-0.0, -12.761, 8.607], [-0.0, -9.571, 8.607], [-0.0, -6.38, 8.607], [-0.0, -3.19, 8.607], [6.297, -9.571, 8.607], [3.149, -6.381, 9.802], [-3.149, -9.571, 9.802], [-3.149, -6.381, 9.802], [-3.149, -3.19, 9.802], [3.149, -9.571, 9.802], [0.0, -11.166, 9.802], [0.0, -7.976, 9.802], [0.0, -4.786, 9.802], [0.0, -1.595, 9.802], [0.0, -14.357, 9.802], [-1.941, -11.166, 9.802], [-1.941, -7.976, 9.802], [-1.941, -4.786, 9.802], [4.356, -11.166, 9.802], [4.356, -7.976, 9.802], [1.941, -4.786, 9.802], [-4.356, -7.976, 9.802], [-4.356, -4.786, 9.802], [1.941, -11.166, 9.802], [1.941, -7.976, 9.802], [-0.005, -12.757, 11.007], [-0.002, -9.563, 11.016], [-0.0, -6.38, 11.025], [-0.001, -3.197, 11.019], [6.295, -9.578, 11.01], [3.156, -6.382, 11.72], [-3.147, -9.571, 11.717], [-3.154, -6.383, 11.716], [3.145, -12.754, 11.72], [3.153, -9.576, 11.722], [-0.002, -12.764, 12.969], [-0.001, -9.578, 12.97], [-0.002, -6.381, 12.972], [-0.003, -3.185, 12.971], [6.294, -9.565, 12.972], [3.144, -4.787, 12.927], [-3.153, -7.974, 12.927], [-3.15, -4.784, 12.92], [3.147, -11.166, 12.942], [3.143, -7.978, 12.93], [1.212, -4.782, 12.963], [-5.095, -7.973, 12.973], [1.199, -14.355, 12.977], [1.202, -11.167, 12.985], [1.21, -7.976, 12.97], [-1.209, -11.165, 12.987], [-1.218, -7.977, 12.98], [-1.22, -4.787, 12.975], [-1.21, -1.597, 12.994], [5.091, -7.977, 12.99], [3.14, -6.38, 14.094], [-3.171, -9.569, 14.107], [-3.188, -6.374, 14.082], [3.114, -12.778, 14.1], [3.136, -9.564, 14.122], [-0.127, -12.488, 15.742], [-2.133, -14.576, 15.841], [-0.1, -16.421, 15.729], [1.795, -18.414, 15.802], [4.224, -20.108, 15.862], [-4.445, -16.758, 15.821], [-2.075, -18.528, 15.895], [-0.138, -20.455, 15.664], [1.816, -22.359, 15.837], [1.885, -14.358, 15.789], [-2.064, -22.525, 15.918], [-0.111, -24.435, 15.69], [-0.11, -10.468, 17.833], [-2.232, -12.596, 17.812], [-0.113, -14.457, 17.831], [1.987, -16.332, 17.799], [4.06, -18.18, 17.844], [-4.309, -14.738, 17.828], [-2.228, -16.576, 17.841], [-0.108, -18.446, 17.835], [1.99, -20.324, 17.824], [-4.309, -18.719, 17.812], [-2.231, -20.561, 17.851], [-0.107, -22.433, 17.84], [-0.121, -12.466, 19.87], [-2.22, -14.593, 19.87], [-0.121, -16.454, 19.87], [1.978, -18.315, 19.87], [4.078, -20.176, 19.87], [-4.319, -16.72, 19.87], [-2.22, -18.581, 19.87], [-0.121, -20.442, 19.87], [1.978, -22.303, 19.87], [1.978, -14.327, 19.87], [-2.22, -22.569, 19.87], [-0.121, -24.43, 19.87], [-0.121, -10.472, 21.908], [-2.22, -12.599, 21.908], [-0.121, -14.46, 21.908], [1.978, -16.321, 21.908], [4.078, -18.182, 21.908], [-4.319, -14.726, 21.908], [-2.22, -16.587, 21.908], [-0.121, -18.448, 21.908], [1.978, -20.309, 21.908], [-4.319, -18.714, 21.908], [-2.22, -20.575, 21.908], [-0.121, -22.436, 21.908]]}, "notes_on_the_results": {"known_limit": "There is no Hubbard U, and no spin unless the metal is a magnet, so the oxide's metal ions at the cut face may be poorly described. "}, "run_times": ["search of a film's placings with PET-MAD (138 atoms): 59 s on 16 vCPUs (Intel Xeon).", "r²SCAN+rVV10 relaxation of a slab, 5 runs (48 to 138 atoms): 52 to 411 s each on 16 vCPUs (AMD EPYC)."]}